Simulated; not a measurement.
{"formula": "Sc2NiSn6", "space_group": "Cmmm", "property": "optical response and colour of a metal", "method": {"name": "r²SCAN", "program": "dft", "known_error": "In our tests on 21 metals, its reflectance near 633 nm missed the measured one by 4 percentage points in the median, but by 19 to 28 in copper, TiN and AuAl₂, and in an earlier test by 38 in VN."}, "notes": ["The spectrum is that of independent particles, without local fields or spin–orbit coupling. The free electrons' damping isn't calculated, but taken as 0.1 eV. The transitions between bands are smeared by 0.1 eV, and their lifetimes, which would smooth peaks and dips, are left out.", "A reflectance is a flat surface's at normal incidence, and the colour is that of its mirror reflection in daylight. They and ε are means over polarisations. The film is free-standing and has that mean ε, and the sunlight is AM1.5G. The sphere is far smaller than the wavelength, and a value for a range is a mean over photon energy.", "The lowest plasmon is taken as the first energy at which ε₁ rises through zero with an ε₂ under 2, or under 5 if that zero is sharp. The strongest peak of energy loss can lie far higher. Over 8 eV ε₁ often grazes zero, so the plasmon can be many eV wide, and another zero could have counted. Its energy hasn't been tested against measurement.", "The remaining notes are on the crystal's structure and ground state.", "r²SCAN puts grey tin, the reference for Sn, about 0.1 eV per atom too far below white tin, the metal (against the real difference in Mehl et al., arXiv:2010.07168). So a metal's formation energy can be about 0.1 eV too high for each Sn atom, as our fit to measured intermetallics also finds, with a wide scatter. That changes its energy above the hull only where elemental Sn is a competing phase."], "values": {"unscreened_plasma_energy_of_free_electrons_eV": 4.39, "least_unscreened_plasma_energy_over_polarisations_eV": 2.96, "polarisation_of_plasmon_and_onset": "along a", "lowest_plasmon_eV": 14.37, "interband_onset_eV": null, "reflectance_percent": {"450 nm": 58, "550 nm": 59, "633 nm": 61, "650 nm": 62}, "permittivity_at_633_nm": {"ε1": -4.4, "ε2": 27}, "interband_ε2": {"0.5 eV": 76, "0.75 eV": 52, "1 eV": 34, "1.25 eV": 37, "1.5 eV": 36, "2 eV": 25, "3 eV": 20, "5 eV": 8.9}, "plasmonic_quality_−ε1/ε2_at_633_nm": 0.17, "colour_CIELAB": {"L*": 81, "a*": 1, "b*": 1, "C*": 1}, "sunlight_absorbed_by_an_opaque_piece_percent": 37, "daylight_through_a_10_nm_film_percent": 17, "width_of_hyperbolic_range_eV": 0.0, "absorption_of_a_small_sphere_in_water_um2_per_um3": {"400 to 700 nm": 12, "700 to 1350 nm": 3.9}, "mean_interband_ε2_from_800_to_2500_nm": 44}, "structure": {"cell": {"a": 4.27, "b": 22.048, "c": 4.283}, "sites": [["Sc", "4i", 0, 0.1781, 0], ["Ni", "2c", 0.5, 0, 0.5], ["Sn", "4i", 0, 0.4278, 0], ["Sn", "4j", 0, 0.0725, 0.5], ["Sn", "4j", 0, 0.2952, 0.5]], "relaxed_in": "r²SCAN", "starting_structure": "a calculated one, made by putting other elements into a structure from the Materials Project or the Crystallography Open Database and relaxing it with the learned potential PET-OMat"}, "ground_state": {"method": "r²SCAN", "program": "dft", "energy_above_hull_meV_per_atom": 9, "magnetic_order": "none"}, "notes_on_the_results": {"notes": ["The free electrons' plasma energy is 4.39 eV (5.2 along a, 3.0 along b and 4.7 along c). The plasmon is given for light polarised along a, where the crystal conducts best. With the transitions between bands, the lowest plasmon lies at 14.37 eV, where that polarisation's ε₁ rises through zero and ε₂, with the free electrons' part, is 0.22.", "For light polarised along a, the ε₂ of the transitions between bands is already over 1 at 0.3 eV, the lowest energy that is looked at, so no onset is given. A clear window, in which it stays under 1 just above the plasmon, is looked for only where the plasmon lies under 5 eV.", "At 633 nm, depending on the polarisation, it reflects 60% along a, 64% along b and 59% along c, a contrast of 4 points by the unrounded values.", "The absorption of a small sphere of it in water has no strong, clear peak between 0.5 and 5 eV, but rises to 57 μm² per μm³ by 5 eV. The sphere's plasmon needs ε₁ near −3.5 and a small ε₂.", "From 0.91 eV to 1.68 eV, ε₁ is negative for one polarisation and positive for another, and that is the widest of several such stretches. But to count as hyperbolic it has to be larger in size than ε₂ in both, and no such range is 0.05 eV wide. Within that stretch it comes nearest at 1.45 eV, where ε is −3.7 + 34i along a, 14 + 45i along b and −10 + 33i along c."]}, "run_times": {"this_property": ["r²SCAN single point with independent-particle optics (9 atoms, 280 k-points, 136 bands, k·p interpolation between the k-points): 2.3 min on 4 vCPUs (AMD EPYC)."]}}